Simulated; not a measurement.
{"formula": "C24H40N2O12", "space_group": "P-1", "property": "relaxed structure and formation energy", "method": {"name": "r²SCAN+rVV10", "program": "dft", "known_error": "On molecular and organic crystals with hydrogen in our tests, none with a Hubbard U, it put 14 formation energies 0.1 eV per atom below their measured enthalpies, and made volumes 5% too small, on average. Its competing phases and elements may have used any of our builds. Put on one zero, their energies agreed within 0.13 meV per atom in nine of ten, but about one magnetic run in fifty ended in another state."}, "notes": ["The hull is built from a list of measured and predicted phases of these elements, in the same method. Most of those were relaxed by a learned potential and then loosely by DFT, which in a few left the potential's cell as it was.", "The formation energy leaves out zero-point energy, which matters with so much hydrogen, and in our tests those of compounds rich in N–H bonds lay 0.06 to 0.19 eV per atom below their measured enthalpies.", "The cohesive energy is relative to free atoms, and not to free molecules.", "An organic compound can lie far above the hull and still keep, since its bonds change only over high barriers.", "The groups are judged by their atoms' distances, and leave out bonds to metals.", "A label such as C1 counts that element's sites, in the structure's order.", "The formation energy is relative to graphite, H₂ molecules, O₂ molecules and N₂ molecules.", "Our list of phases has no other structure of this formula, so none was compared.", "In a crystal of molecules, the gap in r²SCAN+rVV10 was typically 35 to 45% narrower than by G₀W₀ in our tests."], "structure": {"cell": {"a": 7.496, "b": 8.263, "c": 11.303, "alpha": 105.77, "beta": 97.81, "gamma": 101.9}, "sites": [["C", "2i", 0.0085, 0.1572, 0.4168], ["C", "2i", 0.0504, 0.999, 0.6975], ["C", "2i", 0.0605, 0.5755, 0.0326], ["C", "2i", 0.0736, 0.6642, 0.4002], ["C", "2i", 0.1062, 0.4444, 0.6316], ["C", "2i", 0.1206, 0.8096, 0.5066], ["C", "2i", 0.124, 0.7149, 0.9762], ["C", "2i", 0.1866, 0.2673, 0.4506], ["C", "2i", 0.2373, 0.4099, 0.559], ["C", "2i", 0.2585, 0.1284, 0.911], ["C", "2i", 0.3373, 0.2985, 0.8883], ["C", "2i", 0.4206, 0.9198, 0.4679], ["H", "2i", 0.0676, -0.0197, 0.2586], ["H", "2i", 0.1115, 0.1145, 0.6736], ["H", "2i", 0.1232, 0.5986, 0.1301], ["H", "2i", 0.1357, 0.8703, 0.8211], ["H", "2i", 0.1418, 0.5581, 0.7141], ["H", "2i", 0.1413, 0.1363, 0.9581], ["H", "2i", 0.1761, 0.6326, 0.345], ["H", "2i", 0.2256, 0.3726, 0.1831], ["H", "2i", 0.2342, 0.3356, 0.8302], ["H", "2i", 0.2856, 0.2402, 0.391], ["H", "2i", 0.309, 0.9521, 0.7575], ["H", "2i", 0.3646, 0.097, 0.9706], ["H", "2i", 0.377, 0.4945, 0.5857], ["H", "2i", 0.3612, 0.9217, 0.3743], ["H", "2i", 0.3846, 0.0235, 0.1553], ["H", "2i", 0.3786, 0.3988, 0.9803], ["H", "2i", 0.4135, 0.514, 0.205], ["H", "2i", 0.4191, 0.7482, 0.1228], ["H", "2i", 0.4399, 0.2231, 0.222], ["H", "2i", 0.4694, 0.8017, 0.4584], ["O", "2i", 0.0204, 0.7223, 0.881], ["O", "2i", 0.2821, 0.8176, 0.0277], ["O", "2i", 0.2876, 0.9288, 0.5462], ["O", "2i", 0.358, 0.4063, 0.2215], ["O", "2i", 0.4631, 0.1131, 0.2291], ["O", "2i", 0.4889, 0.2893, 0.826], ["N", "2i", 0.1943, 0.978, 0.7938]], "relaxed_in": "r²SCAN+rVV10", "before_relaxation": {"source": "a measured one from the Crystallography Open Database", "space_group": "P-1", "cell": {"a": 7.585, "b": 8.623, "c": 11.515, "alpha": 104.64, "beta": 96.77, "gamma": 104.29}, "sites": [["C", "2i", 0.0116, 0.1673, 0.4188], ["C", "2i", 0.0438, 0.9818, 0.6926], ["C", "2i", 0.0574, 0.5717, 0.0309], ["C", "2i", 0.0695, 0.6718, 0.4017], ["C", "2i", 0.1077, 0.4372, 0.6286], ["C", "2i", 0.1173, 0.8083, 0.5059], ["C", "2i", 0.1218, 0.7156, 0.9793], ["C", "2i", 0.1876, 0.2787, 0.4516], ["C", "2i", 0.2368, 0.4129, 0.5569], ["C", "2i", 0.2528, 0.1153, 0.9001], ["C", "2i", 0.3425, 0.2787, 0.8763], ["C", "2i", 0.421, 0.9234, 0.4693], ["H", "2i", 0.0645, 0.0086, 0.2723], ["H", "2i", 0.0907, 0.0822, 0.6688], ["H", "2i", 0.1033, 0.5873, 0.1129], ["H", "2i", 0.138, 0.874, 0.8117], ["H", "2i", 0.1401, 0.5284, 0.6985], ["H", "2i", 0.1472, 0.1266, 0.938], ["H", "2i", 0.156, 0.6539, 0.3528], ["H", "2i", 0.24, 0.371, 0.182], ["H", "2i", 0.2507, 0.3081, 0.8269], ["H", "2i", 0.2743, 0.2632, 0.4023], ["H", "2i", 0.292, 0.958, 0.7581], ["H", "2i", 0.3408, 0.0931, 0.9574], ["H", "2i", 0.3562, 0.486, 0.5788], ["H", "2i", 0.3711, 0.9244, 0.388], ["H", "2i", 0.378, 0.038, 0.164], ["H", "2i", 0.3863, 0.3665, 0.9536], ["H", "2i", 0.399, 0.504, 0.205], ["H", "2i", 0.427, 0.761, 0.14], ["H", "2i", 0.45, 0.211, 0.213], ["H", "2i", 0.461, 0.8235, 0.4623], ["O", "2i", 0.0289, 0.7199, 0.8829], ["O", "2i", 0.2664, 0.8224, 0.0387], ["O", "2i", 0.2856, 0.9278, 0.5448], ["O", "2i", 0.3573, 0.4037, 0.2092], ["O", "2i", 0.4646, 0.121, 0.2243], ["O", "2i", 0.4931, 0.2694, 0.8157], ["N", "2i", 0.1894, 0.9696, 0.7871]]}}, "values": {"formation_energy_eV_per_atom": -0.423, "energy_above_hull_meV_per_atom": 150, "cohesive_energy_eV_per_atom": 4.55, "band_gap_eV": 2.37, "gap_is_direct": false, "least_direct_gap_eV": 2.42, "density_g_per_cm3": 1.41, "volume_Å3_per_atom": 8.27, "magnetic_order": "none", "covalent_groups_of_non_metals_per_formula_unit": {"C20H30N2O4": 1, "C4H2O4": 1, "H2O": 4}, "dimensions_of_bonding": 0, "is_polar": false, "nearest_neighbours_Å": {"H–O": 0.97, "H–N": 1.04, "C–H": 1.08, "C–O": 1.26, "C–C": 1.33}, "neighbours": {"C1": "3 C (1 at 1.39, 1 at 1.40 and 1 at 1.49 Å)", "C2 and C10": "2 H at 1.09 Å (108 to 110° apart), 1 C at 1.49 to 1.51 Å and 1 N at 1.49 to 1.50 Å (C–C–N 111 to 113°)", "C3, C4, C5, C8 and C9": "1 H at 1.08 to 1.09 Å and 2 C at 1.33 to 1.49 Å (C–C–C 119 to 123°)", "C6": "1 O at 1.35 Å and 2 C at 1.39 and 1.40 Å", "C7": "2 O at 1.26 Å (124° apart) and 1 C at 1.49 Å", "C11 and C12": "2 H at 1.09 to 1.10 Å (107 to 109° apart), 1 O at 1.42 Å and 1 C at 1.51 Å (O–C–C 105 to 111°)", "H1, H2, H3, H5, H6, H7, H9, H10, H12, H13, H14, H16 and H20": "1 C at 1.08 to 1.10 Å", "H4": "1 N at 1.05 Å, facing 1 O at 1.70 Å (N–H···O 169°)", "H8, H15 and H17": "1 O at 0.97 to 0.98 Å, facing 1 O at 1.79 to 1.84 Å (O–H···O 163 to 179°)", "H11": "1 N at 1.04 Å, facing 1 O at 1.89 Å (N–H···O 151°)", "H18 and H19": "1 O at 0.98 to 0.99 Å, facing 1 O at 1.68 to 1.75 Å (O–H···O 168 to 174°)", "O1 and O2": "1 C at 1.26 Å", "O3": "2 C at 1.35 and 1.42 Å (119° apart)", "O4 and O5": "2 H at 0.97 to 0.98 Å (106 to 107° apart)", "O6": "1 H at 0.99 Å and 1 C at 1.42 Å", "N": "2 H at 1.04 and 1.05 Å (107° apart) and 2 C at 1.49 and 1.50 Å (C–N–C 114°)"}, "lowest_mixture_of_other_formulas": [{"formula": "H2O", "space_group": "R-3", "share_of_atoms": 0.385, "formation_energy_eV_per_atom": -1.067, "structure_is_from": "the Materials Project"}, {"formula": "C", "share_of_atoms": 0.276}, {"formula": "NH3·H2O", "space_group": "Pbca", "share_of_atoms": 0.179, "formation_energy_eV_per_atom": -0.675}, {"formula": "CH4", "space_group": "I-43m", "share_of_atoms": 0.16, "formation_energy_eV_per_atom": -0.258, "structure_is_from": "the Materials Project"}], "energy_above_that_mixture_meV_per_atom": 150}, "measured": ["Measured at an unlisted temperature: a = 7.585 Å, b = 8.623 Å, c = 11.515 Å, α = 104.64°, β = 96.77° and γ = 104.29° (Bai et al., Acta Crystallographica E, 2008; COD 2219945). The relaxed volume is 6.9% smaller. In the measured cell, the relaxed fractional coordinates put every atom but H within 0.21 Å of its measured place, and every H within 0.38 Å. A measured place of H is often rough, above all where it was found with X-rays, which hardly see H and put it too near the atom that it is bonded to."], "notes_on_the_results": {"notes": ["DFT reaches this structure both by itself and after a learned potential has taken the relaxation's first steps. No distortion of lower symmetry was looked for, except any that an order of spins or orbitals brings, so the crystal may be unstable against one.", "Its volume ends 7% smaller than in the measured structure from which it began. The calculation leaves out thermal and zero-point expansion.", "The strongest bonds, judged by their lengths, form separate C₂₀H₃₀O₄N₂, C₄H₂O₄ and H₂O groups, and the shortest contact between those is H–O at 1.68 Å. Between atoms other than H it is O–O at 2.67 Å.", "No moments survive from a start with parallel spins.", "The band gap is indirect, from a point near k = (0.37, 0.4, −0.25) to Γ. The least direct gap lies at a point near k = (0.33, 0.38, −0.1). Here k is in the reciprocal axes of the conventional cell."]}, "run_times": {"relaxation_and_ground_state": ["The learned potential PET-MAD, first guess at the structure, which DFT may not use (78 atoms): 49 s on 4 vCPUs (AMD EPYC).", "r²SCAN+rVV10 single point, 2 runs (78 atoms, 18 k-points, spin-polarised): 16 to 20 s each on 16 vCPUs (AMD EPYC).", "r²SCAN+rVV10 relaxation, 3 runs (78 atoms): from 24 s (75 k-points, 2 steps) to 43 s (18 k-points, 15 steps) on 16 vCPUs, summing to 1.7 min.", "r²SCAN+rVV10 single point with band energies, 2 runs (78 atoms, 18 k-points): 25 s (bands at 74 k-points) and 33 s (bands at 94 k-points) on 16 vCPUs.", "Together these used 55 vCPU-minutes."]}}